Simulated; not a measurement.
{"formula": "BaAlSbSe4", "space_group": "P2_1/m", "property": "lattice thermal conductivity", "of": {"temperature_K": 300}, "method": {"name": "harmonic phonons by finite displacements in r²SCAN+rVV10", "program": "Our DFT code for the forces and phonopy 4.13 for the interpolation, with our own scripts for the force constants and sums", "known_error": "In our tests of r²SCAN, 11 of 136 crystals with a measured structure had an imaginary mode, and in 7 crystals whose lowest mode was at 20i to 73i cm⁻¹, VASP's lay within 9 cm⁻¹ of it."}, "notes": ["Wavevectors q are in the reciprocal axes of the conventional cell.", "The values leave out spin–orbit coupling.", "The remaining notes are on the crystal's structure and ground state.", "The gap in r²SCAN+rVV10 is typically 20 to 30% too narrow, by our tests."], "caution": "Some of these results are doubtful; see the notes after them.", "values": {"conductivity_W_per_m_K": null}, "structure": {"cell": {"a": 6.929, "b": 7.043, "c": 8.891, "beta": 107.9}, "sites": [["Ba", "2e", 0.2433, 0.25, 0.4501], ["Al", "2e", 0.7471, 0.25, 0.817], ["Sb", "2e", 0.281, 0.25, 0.011], ["Se", "2e", 0.8963, 0.25, 0.6174], ["Se", "2e", 0.9446, 0.25, 0.09], ["Se", "4f", 0.4884, 0.0078, 0.2257]], "relaxed_in": "r²SCAN+rVV10", "starting_structure": "a calculated one from the Alexandria database"}, "ground_state": {"method": "r²SCAN+rVV10", "program": "our DFT code", "energy_above_hull_meV_per_atom": 97, "magnetic_order": "none"}, "notes_on_the_results": {"notes": ["No conductivity was calculated, since the Boltzmann equation needs every phonon to be real.", "There are imaginary modes at 1 of the 8 wavevectors that were calculated. The lowest calculated mode is 26i cm⁻¹ at q = (1/2, 0, 1/2). It has 66% of its kinetic energy on Se and 29% on Ba. Se moves furthest. So the crystal would distort at 0 K, unless zero-point motion prevents it. Heat can make such a structure stable, which harmonic phonons can't show."]}, "run_times": {"this_property": ["Our DFT code, r²SCAN+rVV10 single point, 110 runs: from 10 s (14 atoms, 96 k-points) to 2.3 min (28 atoms, 48 k-points) on 16 vCPUs, summing to 1.8 h.", "Our DFT code, r²SCAN DFPT permittivity and Born charges with their ground state (14 atoms, 36 k-points, further k-points of its own for the field's response): 76 s on 16 vCPUs (Intel Xeon).", "phonopy, phonon spectrum and thermal properties from given force constants (14 atoms): 3 s on 4 vCPUs (AMD EPYC).", "phonopy, phonon density of states from given force constants (14 atoms): 2 s on 4 vCPUs (AMD EPYC).", "Together these used 30 vCPU-hours."]}}